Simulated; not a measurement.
{"formula": "C14H18N2O3S", "space_group": "P-1", "property": "effective masses", "method": {"name": "r²SCAN+rVV10 without spin–orbit coupling or phonons, as the bare bands' conductivity masses, averaged over each edge's carriers at 300 K", "program": "The DFT code and BoltzTraP2 26.3.1"}, "notes": ["A carrier's mass is the harmonic mean over directions.", "The distance to the next band is the least at one k-point, among the states within 0.1 eV of the edge.", "A density-of-states mass gives the effective density of states at 300 K, and can lie under the conductivity mass where a band isn't parabolic.", "Values are capped at 50 mₑ. A heavier mass is only rough, and the interpolation's noise can make it far too light.", "Coordinates of k are in the reciprocal axes of the conventional cell.", "The remaining notes are on the crystal's structure and ground state.", "In a crystal of molecules, the gap in r²SCAN+rVV10 was typically 35 to 45% narrower than by G₀W₀ in our tests."], "caution": "Some of these results are doubtful; see the notes after them.", "structure": {"cell": {"a": 8.192, "b": 9.231, "c": 10.967, "alpha": 111.65, "beta": 106.3, "gamma": 98.25}, "sites": [["C", "2i", 0.018, 0.2539, 0.2134], ["C", "2i", 0.0192, 0.268, 0.8274], ["C", "2i", 0.123, 0.9013, 0.8401], ["C", "2i", 0.0928, 0.3489, 0.3724], ["C", "2i", 0.1684, 0.4086, 0.8696], ["C", "2i", 0.2132, 0.9471, 0.3634], ["C", "2i", 0.2294, 0.5068, 0.4163], ["C", "2i", 0.2501, 0.5189, 1.0112], ["C", "2i", 0.2299, 0.434, 0.7705], ["C", "2i", 0.2688, 0.0317, 0.5209], ["C", "2i", 0.3637, 0.1, 0.0661], ["C", "2i", 0.3869, 0.6537, 0.052], ["C", "2i", 0.3693, 0.5664, 0.8108], ["C", "2i", 0.4471, 0.6795, 0.9521], ["H", "2i", -0.0155, 0.3729, 0.4098], ["H", "2i", 0.0354, 0.6719, 0.8372], ["H", "2i", 0.124, 0.2227, 0.1746], ["H", "2i", 0.171, 0.5817, 0.369], ["H", "2i", 0.1741, 0.0247, 0.3128], ["H", "2i", 0.182, 0.9038, 0.036], ["H", "2i", 0.161, 0.0713, 0.5511], ["H", "2i", 0.1524, 0.275, 0.4204], ["H", "2i", 0.2036, 0.4981, 0.0882], ["H", "2i", 0.1687, 0.3481, 0.6608], ["H", "2i", 0.3174, 0.9032, 0.3301], ["H", "2i", 0.2828, 0.5791, 0.5301], ["H", "2i", 0.3395, 0.1286, 0.8914], ["H", "2i", 0.3403, 0.4822, 0.3827], ["H", "2i", 0.3089, 0.9531, 0.5706], ["H", "2i", 0.3806, 0.1384, 0.5615], ["H", "2i", 0.4484, 0.7414, 0.1615], ["H", "2i", 0.4188, 0.5827, 0.7342], ["O", "2i", 0.026, 0.7721, 0.0901], ["O", "2i", 0.0629, 0.8089, 0.3121], ["O", "2i", 0.1509, 0.9661, 0.7658], ["N", "2i", 0.2185, 0.9654, 0.9832], ["N", "2i", 0.4117, 0.1837, -0.0023], ["S", "2i", 0.4627, 0.1374, 0.2339]], "relaxed_in": "r²SCAN+rVV10", "starting_structure": "a measured one from the Crystallography Open Database"}, "values": {"electron_mass_mₑ": 8.0, "electron_masses_by_direction_mₑ": {"at 5° from [110]": 2.9, "at 2° from [1−10]": 44, "normal to the ab plane": "over 50"}, "electron_density_of_states_mass_mₑ": 9.5, "effective_density_of_conduction_states_at_300_K_per_cm3": 7.3e+20, "conduction_bottom_at": "Γ", "distance_to_the_next_conduction_band_eV": 0.0, "hole_mass_mₑ": 26, "hole_masses_by_direction_mₑ": {"at 3° from [111]": 10, "at 4° from [11−1]": "over 50", "at 7° from [1−10]": "over 50"}, "hole_density_of_states_mass_mₑ": 14, "effective_density_of_valence_states_at_300_K_per_cm3": 1.3e+21, "valence_top_at": "zone-boundary point k = (0.5, −0.5, 0)", "distance_to_the_next_valence_band_eV": 0.01}, "ground_state": {"method": "r²SCAN+rVV10", "program": "dft", "energy_above_hull_meV_per_atom": 151, "magnetic_order": "none"}, "notes_on_the_results": {"notes": ["Electrons, whose edge lies at Γ: 2.87 mₑ at 5° from [110], 43.8 at 2° from [1−10] and 340 normal to the ab plane, with a harmonic mean of 8.02. Their density-of-states mass, with all bands and valleys, is 9.48 mₑ. At the edge's own wavevector, the next band lies 0.09 eV higher. Among the states within 0.1 eV of the edge, that vertical distance falls to zero.", "The valence band comes within 0.02 eV of its top at Γ too.", "Holes, whose edge lies at the zone-boundary point k = (0.5, −0.5, 0): 10.1 mₑ at 3° from [111], 76 at 4° from [11−1] and 230 at 7° from [1−10], with a harmonic mean of 25.7. Their band comes within 0.02 eV of that edge at Γ, where the gap counts as direct. Their density-of-states mass, with all bands and valleys, is 14.1 mₑ. At the edge's own wavevector, the next band lies 0.05 eV lower. Among the states within 0.1 eV of the edge, that vertical distance falls to about 0.01 eV.", "A check of the slopes at some points suggests that the interpolation makes the electrons about 8% too heavy.", "The remaining notes are on the crystal's structure and ground state.", "The crystal's relaxation moved far from the starting structure.", "Its cell's b ends 7% shorter than in the measured structure from which it began. The calculation leaves out thermal and zero-point expansion."], "on_the_method": {"known_error": "We have no test on crystals of molecules or on bands as narrow as its electrons' and holes', whose masses depend strongly on the functional, and whose real carriers often hop as small polarons."}}, "run_times": {"this_property": ["r²SCAN+rVV10 single point with band energies, 5 runs (76 atoms, 18 k-points): from 26 s (bands at 2 k-points) to 1.9 min (bands at 320 k-points) on 16 vCPUs (Intel Xeon), summing to 5.7 min.", "BoltzTraP2, band interpolation and Boltzmann transport (76 atoms, 6 bands, 290 irreducible k-points): 3 s on 4 vCPUs (AMD EPYC).", "Together these used 92 vCPU-minutes."]}}